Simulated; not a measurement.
{"formula": "Rh4Ir5", "space_group": "I4/mmm", "property": "plasma frequency and Fermi velocity", "method": {"name": "r²SCAN", "program": "The DFT code and BoltzTraP2 26.3.1", "known_error": "In our tests on 28 metals, its plasma frequencies missed the measured ones by 13% in the median and were mostly too high, most of all in the magnets Fe and FeSn, at 1.7 and 2.6 times the measured."}, "notes": ["BoltzTraP2 interpolated the bands from 16445 irreducible k-points. The sums over the Fermi surface are at 300 K, without spin–orbit coupling. The plasma frequency is Drude's, unscreened. All electrons are taken to have one mean free path λ, which isn't calculated. Correlations that make electrons heavier are left out."], "structure": {"cell": {"a": 8.108, "c": 3.826}, "sites": [["Rh", "8h", 0.3338, 0.3338, 0], ["Ir", "2a", 0, 0, 0], ["Ir", "8i", 0.335, 0, 0]], "relaxed_in": "r²SCAN", "starting_structure": "a calculated one from the Open Quantum Materials Database"}, "values": {"plasma_frequency_eV": 7.6, "rms_fermi_velocity_1e5_m_per_s": 5.52, "resistivity_times_mean_free_path_1e-16_ohm_m2": 5.09, "lowest_plasma_frequency_eV": 7.42, "highest_plasma_frequency_eV": 7.68, "resistivity_times_mean_free_path_along_best_axis_1e-16_ohm_m2": 5.06, "resistivity_times_mean_free_path_along_worst_axis_1e-16_ohm_m2": 5.15}, "ground_state": {"method": "r²SCAN", "program": "dft", "energy_above_hull_meV_per_atom": 0, "magnetic_order": "none"}, "notes_on_the_results": {"notes": ["The plasma frequency is 7.68 eV in the ab plane and 7.42 along c, with a root mean square of 7.60. On their own k-mesh, these sums have 1.01 states per eV and atom at the Fermi level.", "The resistivity times λ is 5.06 × 10⁻¹⁶ Ω m² in the ab plane and 5.15 along c, with a harmonic mean of 5.09."]}, "run_times": {"this_property": ["r²SCAN single point with band energies, 2 runs (9 atoms, 360 k-points): 16 s (bands at 78 k-points) and 22 s (bands at 159 k-points) on 4 vCPUs (AMD EPYC).", "r²SCAN single point with band energies, 36 runs (9 atoms, 360 k-points): from 11 s (bands at 997 k-points) to 33 s (bands at 910 k-points) on 16 vCPUs, summing to 11 min.", "BoltzTraP2, band interpolation and Boltzmann transport, 5 runs (9 atoms, 15 bands): from 9 s (78 irreducible k-points) to 75 s (2,730 irreducible k-points) on 4 vCPUs (AMD EPYC), summing to 2.1 min.", "BoltzTraP2, band interpolation and Boltzmann transport, 2 runs (9 atoms, 15 bands): 5.2 min (7,650 irreducible k-points) and 23 min (16,445 irreducible k-points) on 32 vCPUs.", "Together these used 18 vCPU-hours."]}}